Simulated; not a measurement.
{"formula": "Sr3AuSn3", "space_group": "C2/m", "property": "plasma frequency and Fermi velocity", "method": {"name": "r²SCAN", "program": "The DFT code and BoltzTraP2 26.3.1", "known_error": "In our tests on 28 metals, its plasma frequencies missed the measured ones by 13% in the median and were mostly too high, most of all in the magnets Fe and FeSn, at 1.7 and 2.6 times the measured."}, "notes": ["BoltzTraP2 interpolated the bands from 2881 irreducible k-points. The sums over the Fermi surface are at 300 K, without spin–orbit coupling. The plasma frequency is Drude's, unscreened. All electrons are taken to have one mean free path λ, which isn't calculated. Correlations that make electrons heavier are left out."], "values": {"plasma_frequency_eV": 2.38, "rms_fermi_velocity_1e5_m_per_s": 4.94, "resistivity_times_mean_free_path_1e-16_ohm_m2": 45.1, "lowest_plasma_frequency_eV": 1.57, "highest_plasma_frequency_eV": 3.24, "resistivity_times_mean_free_path_along_best_axis_1e-16_ohm_m2": 26.9, "resistivity_times_mean_free_path_along_worst_axis_1e-16_ohm_m2": 89.4}, "structure": {"cell": {"a": 11.806, "b": 4.917, "c": 16.062, "beta": 110.65}, "sites": [["Sr", "4i", 0.0453, 0, 0.3858], ["Sr", "4i", 0.0975, 0, 0.9203], ["Sr", "4i", 0.2477, 0, 0.2343], ["Au", "4i", 0.2437, 0, 0.611], ["Sn", "4i", 0.3652, 0, 0.4614], ["Sn", "4i", 0.3867, 0, 0.9232], ["Sn", "4i", 0.4591, 0, 0.7655]], "relaxed_in": "r²SCAN", "starting_structure": "a calculated one from the Alexandria database"}, "ground_state": {"method": "r²SCAN", "program": "dft", "energy_above_hull_meV_per_atom": 12, "magnetic_order": "none"}, "notes_on_the_results": {"notes": ["The plasma frequency is 3.24 eV along b, 2.01 at 2° from the normal to the bc plane and 1.57 at 2° from c, with a root mean square of 2.38. On their own k-mesh, these sums have 0.28 states per eV and atom at the Fermi level.", "The resistivity times λ is 26.9 × 10⁻¹⁶ Ω m² along b, 55.4 at 5° from the normal to the bc plane and 89.4 at 5° from c, with a harmonic mean of 45.1."]}, "run_times": {"this_property": ["r²SCAN single point with band energies, 10 runs (14 atoms, 120 k-points): from 18 s (bands at 61 k-points) to 1.7 min (bands at 1,440 k-points) on 16 vCPUs (AMD EPYC), summing to 10 min.", "BoltzTraP2, band interpolation and Boltzmann transport, 5 runs (14 atoms, 6 bands): from 2 s (61 irreducible k-points) to 33 s (2,881 irreducible k-points) on 4 vCPUs (Intel Xeon), summing to 45 s.", "Together these used 2.8 vCPU-hours."]}}